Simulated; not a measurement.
{"formula": "Sr3Cd8Ge4", "space_group": "I4/mmm", "property": "electric field gradients and quadrupole couplings", "method": {"name": "r²SCAN", "program": "dft", "known_error": "In our tests on 74 crystals, 83 quadrupole couplings of various elements lay typically 10% from the measured ones, and within 25% four times in five, though small ones can be far off."}, "notes": ["The gradients are for atoms at rest. Vzz is the tensor's principal value of largest size. A coupling is the size of eQVzz/h, for the isotope's tabulated quadrupole moment Q (Stone, IAEA, INDC(NDS)-0833, 2021). A site's number counts its element's sites in the structure's order."], "caution": "Some of these results are doubtful; see the notes after them.", "values": {"sites": {"Sr1": {"Vzz_1e21_V_per_m2": 1.81, "asymmetry": 0.0, "isotope": "87Sr", "quadrupole_coupling_size_MHz": 13.4, "highest_NQR_line_MHz": 2.23}, "Sr2": {"Vzz_1e21_V_per_m2": 2.61, "asymmetry": 0.0, "isotope": "87Sr", "quadrupole_coupling_size_MHz": 19.2, "highest_NQR_line_MHz": 3.21}, "Cd1": {"Vzz_1e21_V_per_m2": -4.1, "asymmetry": 0.0}, "Cd2": {"Vzz_1e21_V_per_m2": -5.33, "asymmetry": 0.0}, "Cd3": {"Vzz_1e21_V_per_m2": -5.5, "asymmetry": 0.23}, "Ge1": {"Vzz_1e21_V_per_m2": 3.07, "asymmetry": 0.0, "Vzz_axis": "along c (towards a neighbouring Cd)", "isotope": "73Ge", "quadrupole_coupling_size_MHz": 14.5, "highest_NQR_line_MHz": 2.42}, "Ge2": {"Vzz_1e21_V_per_m2": 4.9, "asymmetry": 0.0, "Vzz_axis": "along c (towards a neighbouring Ge)", "isotope": "73Ge", "quadrupole_coupling_size_MHz": 23.2, "highest_NQR_line_MHz": 3.87}}}, "structure": {"cell": {"a": 4.516, "c": 35.941}, "sites": [["Sr", "2a", 0, 0, 0], ["Sr", "4e", 0, 0, 0.3291], ["Cd", "4d", 0, 0.5, 0.25], ["Cd", "4e", 0, 0, 0.1303], ["Cd", "8g", 0, 0.5, 0.0816], ["Ge", "4e", 0, 0, 0.2039], ["Ge", "4e", 0, 0, 0.4651]], "relaxed_in": "r²SCAN", "starting_structure": "a calculated one from the Open Quantum Materials Database"}, "ground_state": {"method": "r²SCAN", "program": "dft", "energy_above_hull_meV_per_atom": 0, "magnetic_order": "none"}, "notes_on_the_results": {"notes": ["At Ge1, a coarser mesh of k-points changes the gradient by 5%.", "By Löwdin's projections, Ge1's p orbital along the axis of Vzz holds 1.27 electrons, and the two across it 1.28 each on average; Ge2's p orbital along the axis of Vzz holds 1.00 electrons, and the two across it 1.25 each on average. These counts move charge from anions to cations, so they compare only between sites with like neighbours, and to about 0.03 electron. In our tests such counts followed large changes of a gradient, but not always those of about 10%.", "At Sr1, Sr2, Cd1, Cd2 and Cd3, a coarser mesh of k-points may change the gradient by up to a quarter, or by 0.04 × 10²¹ V/m² where it is small."]}, "run_times": {"this_property": ["r²SCAN single point with electric field gradients (15 atoms, 512 k-points): 20 s on 16 vCPUs (AMD EPYC).", "r²SCAN single point with electric field gradients (15 atoms, 256 k-points): 39 s on 4 vCPUs (AMD EPYC).", "r²SCAN single point (15 atoms, 256 k-points): 52 s on 4 vCPUs (AMD EPYC).", "Together these used 11 vCPU-minutes."]}}